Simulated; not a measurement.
{"formula": "La(OH)S", "space_group": "P2_1/m", "property": "effective masses", "method": {"name": "r²SCAN without spin–orbit coupling or phonons, as the bare bands' conductivity masses, averaged over each edge's carriers at 300 K", "program": "The DFT code and BoltzTraP2 26.3.1", "known_error": "In our tests against HSE06 with spin–orbit coupling, r²SCAN's mean masses were 8% off for the electrons of 12 semiconductors and 13% off for the holes of nine, which were mostly too light."}, "notes": ["A carrier's mass is the harmonic mean over directions.", "The distance to the next band is the least at one k-point, among the states within 0.1 eV of the edge.", "Values are capped at 50 mₑ. A heavier mass is only rough, and the interpolation's noise can make it far too light.", "Coordinates of k are in the reciprocal axes of the conventional cell.", "The remaining notes are on the crystal's structure and ground state.", "The gap in r²SCAN is typically 20 to 30% too narrow, by our tests."], "caution": "Some of these results are doubtful; see the notes after them.", "values": {"electron_mass_mₑ": 1.5, "electron_masses_by_direction_mₑ": {"along b": 1.1, "at 4° from a": 1.5, "at 4° from the normal to the ab plane": 2.2}, "electron_density_of_states_mass_mₑ": 2.7, "effective_density_of_conduction_states_at_300_K_per_cm3": 1.1e+20, "conduction_bottom_at": "near k = (0, 0.33, 0)", "distance_to_the_next_conduction_band_eV": 0.24, "hole_mass_mₑ": 0.68, "hole_masses_by_direction_mₑ": {"along a": 0.25, "along b": 2.5, "normal to the ab plane": "over 50"}, "hole_density_of_states_mass_mₑ": 3.0, "effective_density_of_valence_states_at_300_K_per_cm3": 1.3e+20, "valence_top_at": "zone-boundary point k = (0, 0, 0.5)", "distance_to_the_next_valence_band_eV": 0.11}, "structure": {"cell": {"a": 5.717, "b": 4.199, "c": 6.728, "beta": 113.66}, "sites": [["La", "2e", 0.1512, 0.25, 0.2872], ["O", "2e", 0.8163, 0.25, 0.9104], ["H", "2e", 0.6409, 0.25, 0.8965], ["S", "2e", 0.6962, 0.25, 0.3748]], "relaxed_in": "r²SCAN", "starting_structure": "a calculated one, made by putting other elements into a structure from the Materials Project or the Crystallography Open Database and relaxing it with the learned potential PET-OMat"}, "ground_state": {"method": "r²SCAN", "program": "dft", "energy_above_hull_meV_per_atom": 0, "magnetic_order": "none"}, "notes_on_the_results": {"notes": ["Holes, whose edge lies at the zone-boundary point k = (0, 0, 0.5): 0.25 mₑ along a, 2.48 along b and over 1200 normal to the ab plane, with a harmonic mean of 0.68. Their density-of-states mass, with all bands and valleys, is 3.04 mₑ. At the edge's own wavevector, the next band lies 0.18 eV lower. Among the states within 0.1 eV of the edge, that vertical distance falls to about 0.11 eV.", "HSE06 puts the valence top at Γ, so the holes' masses may differ from these."]}, "run_times": {"this_property": ["r²SCAN single point with band energies, 2 runs (8 atoms, 72 k-points): 9 s (bands at 1 k-point) and 11 s (bands at 104 k-points) on 4 vCPUs (Intel Xeon).", "r²SCAN single point with band energies, 4 runs (8 atoms, 72 k-points): from 8 s (bands at 294 k-points) to 10 s (bands at 320 k-points) on 16 vCPUs (Intel Xeon), summing to 37 s.", "BoltzTraP2, band interpolation and Boltzmann transport (8 atoms, 4 bands, 620 irreducible k-points): 10 s on 4 vCPUs (AMD EPYC).", "Together these used 12 vCPU-minutes."]}}